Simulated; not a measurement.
{"formula": "Sr2LaNi9", "space_group": "R-3m", "property": "Bader charges", "method": {"name": "r²SCAN, with Bader's analysis of the density", "program": "our DFT code", "known_error": "In our tests on over 100 crystals, our DFT code's and VASP's mean charges of an element differed by 0.01 e in the median, and by about 0.3 e at most, in perchlorates, where our DFT code's match a calculation with all the electrons."}, "notes": ["Sites are numbered by element in the order of the structure's list, and are given only where an element's atoms differ by 0.05 e or more.", "A Bader charge is not an oxidation state: in a salt it's usually smaller, and in an alloy it also counts how the atoms share the space.", "Our own script averages the atoms' charges, and gives any maximum of the density on a bond between two like atoms of a non-metal or metalloid to those atoms.", "Electrons between the atoms, as in an electride, count as an atom's unless the density has a maximum there."], "caution": "The crystal's structure or ground state is in some doubt; see the notes after the results.", "structure": {"cell": {"a": 5.061, "c": 24.792}, "sites": [["Sr", "6c", 0, 0, 0.1409], ["La", "3a", 0, 0, 0], ["Ni", "3b", 0, 0, 0.5], ["Ni", "6c", 0, 0, 0.3319], ["Ni", "18h", 0.1642, 0.8358, 0.4115]], "relaxed_in": "r²SCAN", "starting_structure": "a calculated one from the Alexandria database"}, "values": {"mean_charges_e": {"Sr": 1.18, "La": 1.44, "Ni": -0.42}, "charges_of_unlike_sites_e": {"Ni1": -0.6, "Ni2": -0.27, "Ni3": -0.44}, "mean_basin_volumes_Å3": {"Sr": 16.4, "La": 19.5, "Ni": 14.6}}, "ground_state": {"method": "r²SCAN", "program": "our DFT code", "energy_above_hull_meV_per_atom": 74, "magnetic_order": "ferromagnetic", "kind_of_order_is_decided_in_this_method": false}, "notes_on_the_results": {"notes": ["The remaining notes are on the crystal's structure and ground state.", "The magnetic order is undecided, since the lowest states are too close to rank with confidence. DFT often gives a metal weak moments that the real one lacks, so this one's may not be real."]}, "run_times": {"this_property": ["Our DFT code, r²SCAN single point with Bader charges (12 atoms, 512 k-points, spin-polarised): 27 s on 16 vCPUs (AMD EPYC)."]}}